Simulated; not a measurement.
{"material": "amorphous Ge₃₈As₁₉Se₄₃", "nominal_atomic_percent": {"As": 19.0, "Ge": 38.0, "Se": 43.0}, "how_its_cells_were_made": "A learned potential (a NEP) cooled 6 melts of about 100 atoms (starting temperature 1200 K) at 0.7 K/ps, under 0.3 GPa, and another, PET-MAD, annealed them. VASP, in r²SCAN+rVV10 without spin, then relaxed each glass's atoms and volume at 0 K. The melts were cooled under a load, which was chosen to bring six trial glasses near their measured densities. So fast a quench leaves more disorder than a real glass has, and the composition may really crystallise or unmix.", "cell": "Number 3 of 6. One cell's values scatter about the glass's.", "atoms_in_the_cell": {"As": 18, "Ge": 37, "Se": 42}, "structure": {"method": "A learned potential's quench, last relaxed in r²SCAN+rVV10 by our DFT code.", "cubic_cell_side_angstrom": 13.839, "positions_angstrom": {"As": [[2.69, 10.79, 10.5], [12.07, 5.94, 4.48], [0.37, 10.22, 2.88], [6.39, 6.78, 13.64], [11.93, 9.56, 3.43], [9.81, 12.27, 5.89], [7.81, 5.84, 1.66], [6.27, 6.59, 3.52], [3.82, 9.18, 2.25], [9.58, 5.78, 4.39], [1.67, 8.13, 2.91], [9.69, 12.21, 11.25], [8.92, 7.9, 7.64], [8.1, 2.51, 6.82], [9.29, 8.13, 5.15], [11.77, 8.21, 5.47], [13.25, 6.81, 0.73], [10.14, 12.21, 3.47]], "Ge": [[7.68, 1.83, 12.73], [6.82, 0.76, 10.72], [3.26, 3.95, 3.09], [3.29, 8.46, 10.76], [12.69, 0.69, 9.99], [5.46, 13.59, 0.72], [11.22, 8.18, 1.47], [6.6, 2.69, 4.84], [12.77, 2.31, 6.72], [0.3, 8.1, 12.71], [9.01, 4.74, 6.56], [0.52, 2.01, 1.55], [4.88, 9.26, 7.7], [12.52, 4.81, 6.66], [3.88, 1.59, 12.91], [2.58, 0.57, 4.6], [2.28, 7.94, 5.32], [6.17, 13.26, 3.13], [12.2, 13.49, 3.91], [3.14, 10.28, 0.18], [5.2, 4.41, 11.07], [8.64, 8.24, 2.03], [5.18, 4.62, 4.53], [7.4, 11.7, 5.87], [8.57, 0.22, 0.57], [11.84, 5.49, 13.11], [9.28, 0.87, 5.33], [0.97, 11.07, 5.08], [3.86, 1.75, 9.24], [10.81, 8.78, 11.89], [2.06, 5.58, 6.05], [13.07, 2.22, 11.9], [0.98, 0.74, 6.81], [11.02, 2.24, 13.1], [8.4, 0.43, 3.02], [4.77, 7.0, 1.6], [5.14, 0.69, 4.97]], "Se": [[7.31, 6.15, 7.51], [1.2, 4.2, 4.31], [11.07, 3.93, 0.92], [0.12, 13.49, 2.41], [5.9, 3.33, 13.29], [4.67, 7.42, 9.2], [9.37, 9.93, 10.41], [8.33, 13.2, 9.47], [3.08, 1.79, 2.09], [10.71, 5.38, 8.13], [0.84, 1.01, 13.11], [13.2, 12.67, 6.07], [9.86, 6.62, 12.27], [11.48, 1.9, 4.62], [7.34, 8.96, 0.04], [3.1, 12.02, 4.93], [2.95, 3.28, 10.97], [6.34, 2.79, 9.46], [2.26, 6.85, 12.06], [11.21, 10.11, 13.8], [3.16, 5.29, 1.15], [4.59, 8.6, 5.47], [0.95, 9.3, 6.71], [12.86, 8.31, 10.73], [3.23, 12.57, 0.61], [11.22, 1.68, 8.41], [6.58, 10.98, 3.79], [11.95, 12.29, 10.32], [13.21, 4.53, 11.35], [0.59, 5.53, 7.92], [3.82, 11.25, 8.48], [4.6, 13.76, 10.94], [1.04, 0.19, 9.19], [6.08, 13.42, 6.89], [0.91, 10.35, 13.19], [10.89, 0.03, 0.06], [7.31, 12.16, 13.67], [7.79, 2.81, 2.8], [4.65, 10.09, 12.07], [7.23, 9.95, 7.7], [9.4, 2.95, 11.52], [4.15, 4.71, 6.71]]}}, "density": {"method": "The volume that VASP's r²SCAN+rVV10 gave after the learned potential's quench.", "known_error": "It was about 4% under the measured density in 32 chalcogenide glasses and films.", "g_per_cm3": 4.61}, "thermal_conductivity": {"method": "Calculated by the harmonic theory of Allen and Feldman, in r²SCAN+rVV10 without spin, by our plane-wave PAW DFT code. That relaxed the cell's atoms again at its volume, to 0.003 eV/Å, and found its force constants by perturbation theory, at 300 eV and Γ. They were interpolated to 4×4×4 wavevectors, with the long-ranged forces of the Born charges. A mode's diffusivity sums its couplings to the others by the heat flux, and we gave that sum's delta function a Gaussian's standard deviation of 0.45 meV, which is four spacings of the lower half of the modes. The modes have Bose–Einstein statistics, and the structure is frozen at every temperature. Anharmonicity, the long free paths of sound waves, any electrons' heat and a film's interfaces are left out.", "known_error": "It usually reads low, and it failed its check on changes. For about 35 chalcogenide glasses and films at room temperature, it gave a median of about 0.75 of the measured value, and 0.6 to 1.15 for eight in ten. Most bulk selenides read about 0.7, as did Ge₂Sb₂Te₅, the best-measured film, while one laboratory's films and two Te-rich glasses mostly read high. It followed the changes among bulk Ge–Ga–Se glasses, but among like tellurides it did worse than assuming none. Other temperatures are unchecked, and many such glasses soften or crystallise below 600 K.", "at_300_k_w_per_m_k": 0.162, "along_x_y_and_z_at_300_k_w_per_m_k": [0.192, 0.16, 0.135], "by_temperature_w_per_m_k": {"100 K": 0.143, "150 K": 0.154, "200 K": 0.159, "250 K": 0.161, "300 K": 0.162, "400 K": 0.164, "500 K": 0.164, "600 K": 0.165}}, "dielectric_response": {"method": "Perturbation theory in r²SCAN+rVV10 by our DFT code, on one shifted k-point, with the ions' part from the harmonic modes at Γ. One soft mode can dominate that part in a cell.", "known_error": "These weren't checked against measurements, and defect levels in a quenched cell's gap can inflate them. In 99 chalcogenide cells the electronic constant was a median 6% above that of a method in VASP, and the static one 9%. In this cell, the program warned that the k-points may be too few for this response.", "electronic_dielectric_constant": 10.7, "static_dielectric_constant": 16.8, "mean_born_charges_e": {"As": 0.02, "Ge": 1.84, "Se": -1.63}}, "run_times": ["r²SCAN+rVV10 relaxation, perturbation theory with a field and Allen–Feldman sums in our DFT code (97 atoms): 908 s on 16 vCPUs (AMD EPYC)."]}